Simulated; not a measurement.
{"formula": "La8Ge5S", "space_group": "I-4", "property": "plasma frequency and Fermi velocity", "method": {"name": "r²SCAN", "program": "The DFT code and BoltzTraP2 26.3.1", "known_error": "In our tests on 28 metals, its plasma frequencies missed the measured ones by 13% in the median and were mostly too high, most of all in the magnets Fe and FeSn, at 1.7 and 2.6 times the measured."}, "notes": ["BoltzTraP2 interpolated the bands from 192 irreducible k-points. The sums over the Fermi surface are at 300 K, without spin–orbit coupling. The plasma frequency is Drude's, unscreened. All electrons are taken to have one mean free path λ, which isn't calculated. Correlations that make electrons heavier are left out.", "These are the figures of the magnetic order that is given, and can change much with that order."], "caution": "The crystal's structure or ground state is in some doubt; see the notes after the results.", "values": {"plasma_frequency_eV": 1.55, "rms_fermi_velocity_1e5_m_per_s": 2.0, "resistivity_times_mean_free_path_1e-16_ohm_m2": 44.9, "lowest_plasma_frequency_eV": 1.47, "highest_plasma_frequency_eV": 1.59, "resistivity_times_mean_free_path_along_best_axis_1e-16_ohm_m2": 43.8, "resistivity_times_mean_free_path_along_worst_axis_1e-16_ohm_m2": 47.2, "spin_polarisation_of_current_percent": 51}, "structure": {"cell": {"a": 9.286, "c": 9.349}, "sites": [["La", "8g", 0.068, 0.3152, 0.9379], ["La", "8g", 0.0692, 0.1873, 0.3072], ["Ge", "2a", 0, 0, 0], ["Ge", "8g", 0.1251, 0.2477, 0.6242], ["S", "2c", 0, 0.5, 0.25]], "relaxed_in": "r²SCAN", "starting_structure": "a calculated one from the Alexandria database"}, "ground_state": {"method": "r²SCAN", "program": "dft", "energy_above_hull_meV_per_atom": 39, "magnetic_order": "ferromagnetic", "kind_of_order_is_decided_in_this_method": false}, "notes_on_the_results": {"notes": ["The plasma frequency is 1.59 eV in the ab plane and 1.47 along c, with a root mean square of 1.55.", "The resistivity times λ is 43.8 × 10⁻¹⁶ Ω m² in the ab plane and 47.2 along c, with a harmonic mean of 44.9.", "The mean plasma frequency is 1.35 eV for the majority spin and 0.77 eV for the minority spin, which add in squares. In these sums the two spins have 0.46 and 0.21 states per eV and atom, with root-mean-square velocities of 2.09 and 1.78 × 10⁵ m/s. With one relaxation time, the current's spin polarisation is 51%, in favour of the majority spin.", "The remaining notes are on the crystal's structure and ground state.", "The magnetic order is undecided, since the lowest states are too close to rank with confidence. DFT often gives a metal weak moments that the real one lacks, so this one's may not be real."]}, "run_times": {"this_property": ["r²SCAN single point with band energies, 5 runs (14 atoms, 6×6×6 k-mesh, spin-polarised): from 72 s (bands at 32 k-points) to 2.6 min (bands at 320 k-points) on 16 vCPUs, summing to 9.8 min.", "BoltzTraP2, band interpolation and Boltzmann transport, 3 runs (14 atoms): from 3 s (17 bands, 192 irreducible k-points) to 4 s (16 bands, 75 irreducible k-points) on 4 vCPUs (AMD EPYC), summing to 11 s.", "Together these used 2.6 vCPU-hours."]}}